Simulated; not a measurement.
{"formula": "La3AlO6", "space_group": "Cmc2_1", "property": "doping limits", "method": {"name": "r²SCAN supercells of the charged native defects, at one k-point, corrected for their size, and set against HSE06's band edges", "program": "VASP 6.6.1, with our DFT code for the band edges and the permittivity, and pydefect 0.10.1 for the correction", "known_error": "Where two crystals' limits differed by 0.75 eV or more, the one with the lower value had reached the higher measured carrier density in 26 of 26 p-type pairs, mostly against three oxides, and 36 of 47 n-type ones, and in wide gaps the limits can be too hopeful by 0.7 eV or more."}, "notes": ["The limits are from vacancies of La, Al and O; interstitial La, Al and O; the antisites O on La, O on Al, La on O and Al on O. Of the sites of O, only three were calculated. Net charges are in brackets, with any spin. With its electrons paired, each is taken at its usual charges, or, if it has none, at growing charges of both signs, up to one that is too great for it, and beyond 4 only as far as its ions' full charges lead. Unpaired electrons are tried where one of those states has a level for them. A listed state needn't be the defect's stable one anywhere in the gap, and at a high charge may include carriers that the host traps beside it. The supercell has 80 atoms, and its images lie 10.9 Å apart. There, at one mean-value k-point, away from Γ, VASP relaxed 119 defect structures with PBEsol, and then, with r²SCAN, each defect's best at each charge that it held. A relaxation stops, often at its first step in the second functional, once it is predicted to gain under 4 meV more in the first or 8 meV in the second, and that gain is counted. One that runs out of steps may have up to 50 meV left. The size correction (after Kumagai and Oba) uses a static permittivity of 16.1 to 18.8 by axis.", "A limit is the Fermi level at which the first of these native defects costs nothing, and says nothing of whether a dopant dissolves or is shallow.", "The remaining notes are on the crystal's structure and ground state.", "The gap in r²SCAN is typically 20 to 30% too narrow, by our tests."], "caution": "Some of these results are doubtful; see the notes after them.", "structure": {"cell": {"a": 9.367, "b": 11.782, "c": 5.637}, "sites": [["La", "4a", 0, 0.1062, 0], ["La", "8b", 0.1929, 0.3924, 0.0357], ["Al", "4a", 0, 0.307, 0.5763], ["O", "4a", 0, 0.2875, 0.2642], ["O", "4a", 0, 0.4487, 0.6876], ["O", "8b", 0.147, 0.2418, 0.726], ["O", "8b", 0.159, 0.0107, 0.2715]], "relaxed_in": "r²SCAN", "starting_structure": "a calculated one from the Materials Project"}, "values": {"host_band_gap_eV": 5.8, "p_type_limit_above_valence_band_eV": 1.05, "n_type_limit_below_conduction_band_eV": null, "growth_for_these_limits": "the best for each doping"}, "ground_state": {"method": "r²SCAN", "program": "our DFT code", "energy_above_hull_meV_per_atom": 23, "magnetic_order": "none"}, "notes_on_the_results": {"notes": ["Aligned by the mean electrostatic potential, HSE06's valence-band top lies 0.68 eV below r²SCAN's, and its conduction-band bottom 0.38 eV above r²SCAN's, whose gap is 4.73 eV with the supercell's settings. The chemical potentials are bounded by the crystal's competing phases, calculated in our DFT code with r²SCAN at 0 K, and by O₂ at 1000 K and 1 bar, with free energies from CODATA and the NIST-JANAF tables. Any lower form of its own formula is ignored. These energies put the crystal 23 meV per atom above its competing phases of other formulas, which is within the functional's error, so it is taken as level with them, which narrows the chemical potentials' range or fixes them.", "p-type limit: 1.05 eV, counted from the valence-band top into the gap. With the Fermi level there, the O vacancy (2+) costs nothing. This is with chemical potentials, counted from the elements at 0 K, of −7.56 eV for La, −7.23 eV for Al and −1.10 eV for O, in equilibrium with O₂ gas at 1000 K and 1 bar, solid La₂O₃ from the Materials Project and solid LaAlO₃ from the Materials Project.", "In that growth, with the Fermi level at the valence-band top, the formation energies, in the order in which the donors would pin it, are −2.10 eV for the O vacancy (2+), −3.34 eV for Al on O (5+), −1.47 eV for interstitial Al (3+), −0.64 eV for interstitial La (3+), −0.31 eV for Al on O (4+, spin 1/2), 1.83 eV for La on O (4+, spin 1/2), 3.69 eV for Al on O (3+), 1.34 eV for the O vacancy (+, spin 1/2), 3.11 eV for interstitial Al (2+, spin 1/2), 4.99 eV for La on O (3+), 3.54 eV for interstitial La (2+, spin 1/2), 4.62 eV for O on La (2+, spin 1/2), 7.73 eV for Al on O (2+, spin 1/2), 3.96 eV for O on Al (+, spin 1), 8.83 eV for La on O (2+, spin 1/2), 5.27 eV for O on La (+, spin 1), 11.72 eV for Al on O (+) and 13.20 eV for La on O (+, spin 1). For La on O (5+) and a lower form of La on O (4+, spin 1/2) there is only a rough estimate from PBEsol, by which each would pin the Fermi level later. Around the O vacancy (2+), its 4 nearest La (at first 2.33 to 2.41 Å away) move about 0.2 Å outwards, and its 2 nearest O (at first 2.83 Å away) move about 0.25 Å inwards.", "n-type limit: not settled, since the atoms didn't settle around one form of O on La (5−), which might pin first. The structures that did settle put it at 0.42 eV or more, counted from the conduction-band bottom into the gap. With the Fermi level at that value, the Al vacancy (3−) costs nothing. This is with chemical potentials, counted from the elements at 0 K, of −0.76 eV for La, −0.43 eV for Al and −5.63 eV for O, in equilibrium with solid La₂O₃ from the Materials Project, solid LaAlO₃ from the Materials Project and solid LaAl₂ from the Materials Project.", "In that growth, with the Fermi level at the conduction-band bottom, the formation energies, in the order in which the acceptors would pin it, are −1.25 eV for the Al vacancy (3−), −1.12 eV for O on Al (5−), −0.63 eV for the La vacancy (3−), −0.23 eV for interstitial O (2−), 0.96 eV for O on La (5−), 2.09 eV for O on Al (4−, spin 1/2), 2.17 eV for Al on O (3−), 3.72 eV for O on La (4−, spin 1/2), 2.44 eV for the Al vacancy (2−, spin 1/2), 5.04 eV for La on O (4−, spin 1/2), 2.83 eV for Al on O (2−, spin 1/2), 4.63 eV for O on Al (3−), 4.71 eV for La on O (3−), 3.72 eV for the La vacancy (2−, spin 1/2), 5.70 eV for O on La (3−), 5.02 eV for La on O (2−, spin 1/2), 3.40 eV for interstitial O (−, spin 1/2), 3.42 eV for Al on O (−), 8.05 eV for O on Al (2−, spin 1/2), 9.30 eV for O on La (2−, spin 1/2), 5.92 eV for La on O (−), 11.84 eV for O on Al (−) and 13.03 eV for O on La (−). Where a defect costs more at a greater charge, by these energies it never takes that charge with the Fermi level in the gap. Around the Al vacancy (3−), its 4 nearest O (at first 1.78 Å away) move about 0.5 Å outwards.", "HSE06 often falls short in a gap this wide. DD-RSH-CAM, a hybrid whose exact exchange follows the crystal's screening in r²SCAN, puts the band edges 7.2 eV apart, by our DFT code and without spin–orbit coupling. In oxides that is often 0.5 eV or more too wide. With its edges in place of HSE06's, the same defects would give a p-type limit of 1.94 eV. In our tests on four oxides and nitrides, published n-type limits lay within about 0.2 eV of DD-RSH-CAM's, and three p-type ones between the two hybrids'.", "O on La (3+), O on Al (3+), O on Al (2+) and La on O (6+) are left out, since each doesn't hold that charge here, and takes electrons from the valence band or from distant atoms. Whether a defect holds a charge was tested only in PBEsol or r²SCAN, so a state that is left out might be held with the Fermi level between r²SCAN's band edge and HSE06's. One of the runs for each of O on La (−) and O on La (5−) gave no usable energy, so a cheaper form may have been missed. A hole or an electron in a wide orbital that is made of a band's own states is taken to move with that band's edge from r²SCAN to HSE06. The formation energies above include that change, which is 0.38 eV for La on O (4−, spin 1/2)."]}, "run_times": {"this_property": ["Our DFT code, r²SCAN single point (20 atoms, 32 k-points): 15 s on 4 vCPUs (AMD EPYC).", "Our DFT code, HSE06 single point (20 atoms, 16 k-points): 80 s on 16 vCPUs (AMD EPYC).", "Our DFT code, r²SCAN single point with band energies (20 atoms, 54 k-points, bands at 4 k-points): 22 s on 4 vCPUs (AMD EPYC).", "Our DFT code, r²SCAN DFPT Γ-point phonons, permittivity and Born charges with their ground state (20 atoms, 32 k-points, further k-points of its own for the field's response): 48 s on 16 vCPUs (AMD EPYC).", "pydefect, finite-size charge corrections, 163 runs: 2 to 6 s each on 4 vCPUs, summing to 9.7 min.", "Our DFT code, r²SCAN DFPT permittivity and Born charges with their ground state (20 atoms, 32 k-points, further k-points of its own for the field's response): 16 s on 16 vCPUs (AMD EPYC).", "Our DFT code, RPA@r²SCAN dielectric matrix at one q-point with its ground state (20 atoms, 2 k-points, 1,298 empty bands, 150 eV screening cutoff): 35 s on 16 vCPUs (AMD EPYC).", "Our DFT code, DD-RSH-CAM single point (20 atoms, 16 k-points): 66 s on 16 vCPUs (AMD EPYC).", "Its runs, timed or not, include those on the perfect crystal, and any on an element, but not those behind its hull of competing phases."]}}